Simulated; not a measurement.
{"material": "amorphous Hf₆₈La₃₂ oxynitride with 49% N", "family": "amorphous high-κ oxides", "design": {"base": "Hf", "second": "La", "second_percent": 32, "third": null, "third_percent": 0, "fourth": null, "fourth_percent": 0, "nitrogen": 49}, "nominal_atomic_percent": {"Hf": 27.44, "La": 12.91, "N": 29.23, "O": 30.42}, "method": "One cell of this glass, which learned potentials quenched from the melt and DFT then relaxed. One cell's values scatter about the glass's. Springs kept the hot anions from pairing. So fast a quench leaves more disorder than a real glass has, and the composition may really crystallise or unmix. VASP then calculated the cells in r²SCAN+rVV10 at one k-point, without spin. A cell counts as relaxed if no force is over 0.15 eV/Å. A learned potential proposes how the ions follow a strain or a field, and directions in which it slides are pinned. That can leave one cell's modulus a fifth too high. The moduli are Voigt's averages, an upper bound. Neighbours are counted within 1.32 times the cation's usual distance to its three nearest anions, and their means are over the cations. The mean bond length averages each kind of bond's median. The formation energy is from the elements' crystals and molecules, whose runs had their own cutoff and k-meshes, with no correction. The electrons' responses are plain r²SCAN's. The spectrum is of independent electrons on a finer mesh, with the empty bands raised by HSE06's shift. Tauc's line is fitted where α is 30,000 to 200,000 per cm, and no gap is given where it ends well below the cells' lowest transitions. The index is at 633 nm, from ε∞ in a finite field, with that spectrum's dispersion.", "check_against_measurements": {"summary": "Against measurements on dense films and bulk glasses of oxides and oxynitrides, this method's mean error, and its root-mean-square error in a change, were: density 1% low and 5% (45 cases); Young's modulus 18% low and 21% (29 cases); index 1% high and 3% (34 cases); dielectric constant κ 3% low and 37% (76 cases); Tauc gap 13% low and 23% (31 cases, and 1 with no value). Over amorphous materials of all sorts, they were 1% high and 2% for 50 bond lengths, and 1% high and 13% for 53 coordination numbers. No formation energy or thermal conductivity was compared.", "properties": {"density": {"bar": "met", "least_change_taken_as_resolved": "12%"}, "Young's modulus": {"bar": "missed, with an error in a change of 21% (23% among films), against a bar of 11% and 64% for predicting no change", "least_change_taken_as_resolved": "26%"}, "refractive index": {"bar": "missed, with an error in a change of 4.1% among films, against a bar of 3.5% and 19% for predicting no change", "least_change_taken_as_resolved": "7%"}, "dielectric constant κ": {"bar": "missed, with an error in a change of 37% (45% among films), against a bar of 15% and 90% for predicting no change", "least_change_taken_as_resolved": "57%"}, "Tauc gap": {"bar": "missed, with an error in a change of 23%, against a bar of 9% and 39% for predicting no change", "least_change_taken_as_resolved": "26%"}, "mean bond length": {"bar": "missed, with an error in a change of 2.7% among films, against a bar of 2% and 22% for predicting no change", "least_change_taken_as_resolved": "4%"}, "mean coordination number": {"bar": "missed, with an error in a change of 13% (15% among films), against a bar of 10% and 69% for predicting no change", "least_change_taken_as_resolved": "17%"}}}, "known_limit": "In the comparison with measurements, five of nine films with much La or Zr had a calculated κ of 1.6 to 1.8 times the measured one, though two of LaLuO₃ had a third too little. So a rise in κ that comes from adding either may not be real.", "atoms_in_the_cell": {"Hf": 27, "La": 13, "N": 29, "O": 30}, "density_g_per_cm3": 8.262, "youngs_modulus_gpa": 106.164, "mean_coordination": 5.65, "mean_bond_length_angstrom": 2.239, "formation_energy_ev_per_atom": -2.701, "static_dielectric_constant": 25.088, "refractive_index": 2.369, "tauc_gap_ev": 3.26, "bulk_modulus_gpa": 89.233, "shear_modulus_gpa": 40.779, "electronic_dielectric_constant": 5.269, "hse06_gap_between_levels_at_gamma_ev": 3.078, "failures": [], "structure_from_the_learned_potential": {"cubic_cell_side_angstrom": 11.451, "positions_angstrom": {"Hf": [[3.349, 1.313, 5.642], [9.081, 0.149, 2.39], [4.186, 10.644, 7.875], [0.561, 0.01, 0.685], [2.113, 8.929, 10.962], [8.564, 2.307, 4.724], [6.19, 2.105, 7.014], [8.747, 3.446, 1.832], [6.412, 5.428, 1.722], [0.3, 11.234, 4.312], [2.658, 2.691, 10.974], [1.954, 5.999, 5.268], [2.802, 4.097, 7.536], [3.27, 5.298, 2.372], [9.492, 11.058, 6.258], [3.5, 7.373, 7.804], [4.697, 8.107, 2.265], [4.863, 7.193, 10.775], [0.024, 2.763, 5.761], [9.979, 5.555, 7.761], [3.309, 8.82, 5.014], [10.588, 2.425, 10.778], [9.178, 2.303, 7.967], [3.35, 11.132, 2.786], [10.339, 8.633, 9.66], [4.44, 10.958, 10.964], [11.311, 8.212, 6.387]], "La": [[0.264, 5.765, 10.961], [8.221, 8.194, 4.408], [0.712, 0.029, 8.629], [0.516, 8.354, 2.657], [0.756, 2.869, 2.556], [6.288, 11.077, 4.612], [8.271, 8.339, 0.908], [5.5, 2.155, 1.941], [7.117, 7.993, 7.702], [7.091, 4.607, 9.853], [7.835, 0.032, 10.118], [5.55, 5.117, 5.176], [9.963, 5.558, 4.266]], "N": [[9.758, 1.087, 9.54], [4.956, 4.385, 2.9], [3.347, 7.074, 3.743], [4.335, 1.083, 3.872], [9.709, 6.916, 6.29], [0.223, 9.87, 10.665], [4.129, 2.914, 6.65], [10.843, 1.228, 6.973], [4.589, 8.944, 0.259], [8.054, 1.165, 6.492], [7.122, 3.748, 0.64], [7.777, 1.764, 2.845], [4.384, 6.288, 1.028], [1.06, 4.432, 6.501], [7.197, 2.581, 8.716], [5.15, 0.382, 6.573], [8.041, 4.971, 2.959], [2.924, 10.45, 9.711], [0.989, 1.605, 10.598], [3.612, 5.704, 6.657], [10.348, 1.398, 1.118], [4.672, 9.614, 3.65], [1.361, 1.622, 4.704], [10.306, 3.261, 4.003], [10.752, 9.672, 5.157], [4.507, 8.897, 6.894], [9.709, 0.544, 4.398], [1.932, 7.846, 6.505], [2.017, 10.088, 4.095]], "O": [[5.656, 10.787, 9.401], [10.109, 3.922, 9.298], [11.13, 10.65, 2.4], [10.076, 7.342, 11.194], [5.372, 6.718, 8.832], [4.318, 1.663, 10.976], [11.206, 6.931, 8.769], [1.391, 7.316, 0.701], [2.505, 11.448, 7.03], [6.532, 7.452, 2.532], [1.64, 4.814, 3.584], [6.739, 6.937, 5.731], [7.871, 9.763, 6.181], [8.298, 6.067, 8.587], [10.658, 9.652, 7.833], [9.583, 3.86, 6.557], [2.151, 10.014, 1.211], [0.357, 7.036, 4.573], [2.608, 4.037, 9.54], [2.047, 1.06, 1.665], [2.929, 7.379, 9.796], [8.395, 10.677, 0.653], [6.834, 3.256, 5.476], [4.887, 11.412, 1.433], [6.798, 6.614, 11.351], [9.751, 7.592, 2.683], [2.319, 3.999, 0.999], [8.432, 9.164, 9.686], [10.48, 4.117, 0.755], [7.911, 10.05, 3.117]]}}, "structure_relaxed_by_dft": {"cubic_cell_side_angstrom": 11.471, "positions_angstrom": {"Hf": [[3.345, 1.33, 5.636], [9.105, 0.118, 2.413], [4.176, 10.679, 7.882], [0.544, 0.023, 0.664], [2.104, 8.962, 10.993], [8.592, 2.297, 4.74], [6.197, 2.105, 7.03], [8.783, 3.429, 1.84], [6.439, 5.429, 1.739], [0.291, 11.277, 4.389], [2.643, 2.634, 11.042], [1.978, 6.03, 5.285], [2.811, 4.102, 7.568], [3.267, 5.309, 2.386], [9.479, 11.034, 6.288], [3.508, 7.385, 7.846], [4.714, 8.12, 2.298], [4.84, 7.199, 10.815], [0.041, 2.791, 5.761], [10.018, 5.549, 7.737], [3.307, 8.867, 5.05], [10.572, 2.424, 10.777], [9.179, 2.296, 7.969], [3.339, 11.162, 2.769], [10.352, 8.625, 9.644], [4.449, 10.979, 10.979], [11.344, 8.204, 6.389]], "La": [[0.286, 5.783, 10.989], [8.243, 8.181, 4.412], [0.687, 0.029, 8.635], [0.513, 8.428, 2.675], [0.759, 2.885, 2.534], [6.289, 11.094, 4.618], [8.297, 8.319, 0.905], [5.521, 2.155, 1.976], [7.089, 8.01, 7.724], [7.226, 4.643, 9.88], [7.868, 11.459, 10.151], [5.539, 5.105, 5.211], [10.053, 5.57, 4.205]], "N": [[9.779, 1.068, 9.51], [4.967, 4.396, 2.911], [3.366, 7.071, 3.798], [4.332, 1.089, 3.867], [9.765, 6.888, 6.25], [0.212, 9.87, 10.672], [4.139, 2.938, 6.635], [10.865, 1.221, 6.921], [4.574, 8.955, 0.278], [8.043, 1.135, 6.525], [7.155, 3.751, 0.667], [7.809, 1.76, 2.858], [4.383, 6.324, 1.072], [1.061, 4.452, 6.538], [7.215, 2.623, 8.716], [5.134, 0.39, 6.564], [8.098, 4.999, 2.947], [2.92, 10.484, 9.727], [0.938, 1.599, 10.603], [3.621, 5.71, 6.696], [10.315, 1.414, 1.099], [4.646, 9.642, 3.652], [1.37, 1.657, 4.682], [10.332, 3.246, 3.988], [10.748, 9.667, 5.168], [4.5, 8.922, 6.927], [9.679, 0.504, 4.43], [1.953, 7.842, 6.506], [2.002, 10.129, 4.102]], "O": [[5.664, 10.835, 9.408], [10.008, 3.931, 9.326], [11.178, 10.763, 2.438], [10.09, 7.331, 11.177], [5.363, 6.753, 8.855], [4.325, 1.649, 11.014], [11.235, 6.933, 8.745], [1.385, 7.348, 0.717], [2.487, 11.46, 7.015], [6.556, 7.452, 2.56], [1.605, 4.839, 3.599], [6.762, 6.925, 5.749], [7.863, 9.748, 6.181], [8.349, 6.129, 8.559], [10.665, 9.666, 7.834], [9.631, 3.828, 6.551], [2.132, 10.068, 1.207], [0.387, 7.088, 4.576], [2.607, 3.965, 9.576], [2.076, 1.11, 1.57], [2.912, 7.403, 9.829], [8.465, 10.639, 0.661], [6.848, 3.243, 5.484], [4.903, 11.428, 1.445], [6.78, 6.599, 11.379], [9.8, 7.638, 2.652], [2.334, 4.012, 1.0], [8.441, 9.169, 9.664], [10.529, 4.119, 0.754], [7.905, 10.051, 3.12]]}}, "run_times": ["melt and quench on the learned potential PET-MAD-S 1.6 (with VASP's single points, to correct its pressure), 6 runs (97 to 99 atoms): 5,363 to 14,465 s each on 4 vCPUs (AMD EPYC, Intel Xeon).", "r²SCAN+rVV10 relaxation in VASP, 6 runs (97 to 99 atoms): 1,068 to 3,052 s each on 16 vCPUs (AMD EPYC, Intel Xeon).", "r²SCAN response to a field in VASP, 4 runs (97 to 99 atoms): 1,915 to 5,425 s each on 16 vCPUs (AMD EPYC, Intel Xeon).", "r²SCAN+rVV10 force constants in VASP, 4 runs (97 to 99 atoms): 941 to 6,915 s each on 16 vCPUs (AMD EPYC, Intel Xeon).", "r²SCAN+rVV10 elastic constants in VASP, 6 runs (97 to 99 atoms): 1,472 to 3,441 s each on 16 vCPUs (AMD EPYC, Intel Xeon).", "HSE06 levels in VASP, 4 runs (97 to 99 atoms): 484 to 951 s each on 16 vCPUs (AMD EPYC).", "r²SCAN optical spectrum in VASP, 4 runs (97 to 99 atoms): 1,220 to 1,842 s each on 16 vCPUs (AMD EPYC, Intel Xeon)."]}